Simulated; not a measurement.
{"formula": "CaZn2Ge2", "space_group": "C2/m", "property": "orbital make-up of the electronic states", "method": {"name": "r²SCAN, with Löwdin's projections of the states", "program": "our DFT code", "known_error": "In our tests on 61 crystals, our DFT code and VASP agreed within 0.05 eV on a centre and 1 point on a share nine times in ten, but another choice of orbitals often changes a share by 10 to 60% of itself, and typically moves a centre by 0.1 eV, or by 0.3 for an early metal's d and 0.7 for a metal's p."}, "notes": ["Our DFT code projects the states on free atoms' orbitals, made orthogonal by Löwdin's method, and our own script averages over energy, so counts and shares are approximate.", "A shell's centre is the mean energy of the middle 80% of its filled states, over all its element's atoms, and its marks are the means around their 10% and 90% points. Its count includes its share of the bonds, so a formally empty shell has one too.", "In our tests against measurement (in arXiv:1505.05245 and arXiv:2007.11150), r²SCAN put the d states of Zn and Cd 1.6 to 3.2 eV too high.", "Energies are from the Fermi level, and states are counted down to −17 eV. A shell may have gaps between its marks, so its centre is a mean and needn't be a level. Weight in a distant band can pull a mark far out, and the centre too.", "Densities of states are of both spins, and are converged to about 5%, except beside narrow peaks and in dips. Those at the Fermi level are averaged over about 0.1 eV, so beside a steep edge they take in its tail.", "The rest of the states lies in shells that aren't named, such as most elements' outer s, or in no orbital, as between the atoms. Most metals' empty p shells aren't projected on, so their neighbours' counts and shares take in part of that weight.", "The empty d shell of Ca is projected on for the shares, and not for the counts.", "The d shell of Ca is wide enough to take in part of the neighbours' states, so its weight at the Fermi level can be too high."], "structure": {"cell": {"a": 6.069, "b": 6.046, "c": 5.983, "beta": 119.44}, "sites": [["Ca", "2a", 0, 0, 0], ["Zn", "4h", 0, 0.2182, 0.5], ["Ge", "4i", 0.4175, 0, 0.7621]], "relaxed_in": "r²SCAN", "starting_structure": "a calculated one from the Alexandria database"}, "values": {"filled_shells": {"Zn 3d": {"electrons_per_atom": 10.0, "centre_eV": -8.08, "lower_mark_eV": -8.5, "upper_mark_eV": -7.7}, "Ge 4s": {"electrons_per_atom": 1.6, "centre_eV": -9.23, "lower_mark_eV": -11.3, "upper_mark_eV": -3.9}, "Ge 4p": {"electrons_per_atom": 3.9, "centre_eV": -3.43, "lower_mark_eV": -7.4, "upper_mark_eV": -1.1}}, "states_at_the_fermi_level_per_eV_per_atom": 0.11, "mean_states_per_eV_per_atom_in_ranges_from_the_fermi_level": {"−1.5 to 0 eV": 0.23, "−0.3 to 0 eV": 0.15, "0 to 0.3 eV": 0.095, "0 to 1.5 eV": 0.31}, "shares_at_the_fermi_level_percent": {"Ge 4p": 43, "Ca 3d": 15, "Ge 4s": 12, "Zn 3d": 2, "the rest": 27}, "states_at_the_fermi_level_per_eV_per_atom_of_its_element": {"Ca 3d": 0.086, "Zn 3d": 0.006, "Ge 4s": 0.034, "Ge 4p": 0.12}}, "ground_state": {"method": "r²SCAN", "program": "our DFT code", "energy_above_hull_meV_per_atom": 13, "magnetic_order": "none"}, "notes_on_the_results": {"notes": ["Within 1.5 eV of the Fermi level the density of states, per eV and atom and averaged over about 0.1 eV, is highest (0.44) at the upper end of that range. Within 1.5 eV of the Fermi level it is lowest (0.090) at +0.10 eV."]}, "run_times": {"this_property": ["Our DFT code, r²SCAN single point with density of states, 2 runs (5 atoms, 567 k-points, 3,757-point k-mesh for the density of states): 13 to 18 s each on 16 vCPUs (AMD EPYC).", "Of these, the runs added for the analysis of the shells (methods run: r²SCAN) used 4.8 vCPU-minutes.", "Of these, the runs added for the analysis of the Fermi level (methods run: r²SCAN) used 3.5 vCPU-minutes.", "A calculation may also rest on runs that weren't added for it."]}}